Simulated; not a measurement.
{"formula": "LaYO3", "space_group": "Pnma", "property": "electronic permittivity and Born charges", "method": {"name": "HSE06 perturbation theory, with the ions held, on the structure from r²SCAN", "program": "dft", "known_error": "In our tests of HSE06 on 19 crystals without moments, the electronic permittivity was typically 2% from the measured one, and at worst 35% too low."}, "notes": ["The indices and the reflectance, at normal incidence, hold well below the gap and above the vibrations, and the polarisability is by Clausius and Mossotti's relation. A single permittivity is a mean over directions, and the single index and the reflectance follow from the mean electronic permittivity. The principal indices are listed lowest first, and the birefringence is their spread.", "Tensors have x along a and y in the plane of a and b, and a Born tensor is that of the atom at its site's listed position, with a row for each direction of the field. An element's sites are numbered in the structure's order.", "The structure's stability wasn't tested in HSE06.", "The remaining notes are on the crystal's structure and ground state.", "The gap in r²SCAN is typically 20 to 30% too narrow, by our tests."], "values": {"electronic_permittivity": 4.0, "refractive_index": 2.0, "principal_refractive_indices": [1.967, 2.008, 2.023], "birefringence": 0.056, "reflectance_below_the_gap": 0.111, "electronic_polarisability_Å3_per_formula_unit": 9.12, "electronic_permittivity_tensor": [[4.03, 0, 0], [0, 3.87, 0], [0, 0, 4.09]], "born_charges_e": [{"site": "La", "mean": 4.03, "tensor": [[4.15, 0, 0.16], [0, 3.65, 0], [0.35, 0, 4.29]]}, {"site": "Y", "mean": 3.83, "tensor": [[3.85, -0.16, 0.2], [-0.11, 3.76, 0.25], [0.07, 0.09, 3.89]]}, {"site": "O1", "mean": -2.64, "tensor": [[-2.3, 0, -0.46], [0, -2.76, 0], [-0.5, 0, -2.86]]}, {"site": "O2", "mean": -2.61, "tensor": [[-2.85, 0.28, 0.22], [0.34, -2.33, 0.14], [0.2, 0.12, -2.66]]}]}, "structure": {"cell": {"a": 6.089, "b": 8.526, "c": 5.885}, "sites": [["La", "4c", 0.0489, 0.25, 0.4844], ["Y", "4a", 0, 0, 0], ["O", "4c", 0.4405, 0.25, 0.6296], ["O", "8d", 0.1938, 0.569, 0.692]], "relaxed_in": "r²SCAN", "starting_structure": "a calculated one from the Materials Project"}, "ground_state": {"method": "r²SCAN", "program": "dft", "energy_above_hull_meV_per_atom": 16, "magnetic_order": "none"}, "notes_on_the_results": {"notes": ["The field's k-mesh was a little too coarse. So the response is corrected by two thirds of the change that r²SCAN shows from that mesh to a converged one, since HSE06's electronic permittivity changed by about that share in our tests. Uncorrected, its mean is 3.95."]}, "run_times": {"this_property": ["HSE06 single point (20 atoms, 8 k-points): 37 s on 16 vCPUs (AMD EPYC).", "HSE06 DFPT permittivity and Born charges with their ground state (20 atoms, 8 k-points): 3.6 min on 16 vCPUs (AMD EPYC).", "r²SCAN DFPT permittivity and Born charges with their ground state, 2 runs (20 atoms): 1.9 min (8 k-points) and 5.5 min (36 k-points, 144-point k-mesh for the field's response in a reduced basis) on 4 vCPUs.", "Together these used 98 vCPU-minutes."]}}